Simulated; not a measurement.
{"formula": "CH8BLiN2O", "space_group": "C2/c", "property": "relaxed structure and formation energy", "method": {"name": "r²SCAN+rVV10", "program": "dft", "known_error": "On molecular and organic crystals with hydrogen in our tests, none with a Hubbard U, it put 14 formation energies 0.1 eV per atom below their measured enthalpies, and made volumes 5% too small, on average. Its competing phases and elements may have used any of our builds. Put on one zero, their energies agreed within 0.13 meV per atom in nine of ten, but about one magnetic run in fifty ended in another state."}, "notes": ["A learned potential took the relaxation's first steps, and DFT finished it. No distortion of lower symmetry was looked for, except any that an order of spins or orbitals brings, so the crystal may be unstable against one.", "The hull is built from a list of measured and predicted phases of these elements, in the same method. Most of those were relaxed by a learned potential and then loosely by DFT, which in a few left the potential's cell as it was.", "The formation energy leaves out zero-point energy, which matters with so much hydrogen, and in our tests those of compounds rich in N–H bonds lay 0.06 to 0.19 eV per atom below their measured enthalpies.", "An organic compound can lie far above the hull and still keep, since its bonds change only over high barriers.", "The groups are judged by their atoms' distances, and leave out bonds to metals.", "A label such as Li1 counts that element's sites, in the structure's order.", "Our list of phases has no other structure of this formula, so none was compared.", "The gap in r²SCAN+rVV10 is typically 20 to 30% too narrow, by our tests."], "structure": {"cell": {"a": 14.417, "b": 5.739, "c": 13.198, "beta": 119.12}, "sites": [["Li", "4e", 0, 0.2176, 0.25], ["Li", "4e", 0, 0.7491, 0.25], ["B", "8f", 0.1364, 0.4756, 0.3779], ["C", "8f", 0.103, -0.0057, 0.6343], ["O", "8f", 0.0437, 0.0145, 0.6788], ["N", "8f", 0.1204, 0.1746, 0.5811], ["N", "8f", 0.1501, 0.2111, 0.1377], ["H", "8f", 0.0512, 0.5007, 0.3769], ["H", "8f", 0.0727, 0.3147, 0.5618], ["H", "8f", 0.1362, 0.4131, 0.7985], ["H", "8f", 0.1491, 0.2697, 0.3648], ["H", "8f", 0.1585, 0.3235, 0.2005], ["H", "8f", 0.1647, 0.1592, 0.5412], ["H", "8f", 0.2083, 0.4592, 0.9704], ["H", "8f", 0.2054, 0.2177, 0.1115]], "relaxed_in": "r²SCAN+rVV10", "before_relaxation": {"source": "a calculated one from the Materials Cloud three-dimensional crystals database, as copied in the data set Massive Atomic Diversity", "space_group": "C2/c", "cell": {"a": 14.52, "b": 5.772, "c": 13.293, "beta": 117.13}, "sites": [["Li", "4e", 0, 0.2063, 0.25], ["Li", "4e", 0, 0.7386, 0.25], ["B", "8f", 0.1346, 0.4656, 0.3696], ["C", "8f", 0.1063, 0.0072, 0.6369], ["O", "8f", 0.0448, 0.0259, 0.6798], ["N", "8f", 0.1223, 0.1846, 0.5815], ["N", "8f", 0.1571, 0.1932, 0.1447], ["H", "8f", 0.0514, 0.4919, 0.373], ["H", "8f", 0.0767, 0.3272, 0.5647], ["H", "8f", 0.1321, 0.4336, 0.7865], ["H", "8f", 0.1491, 0.2577, 0.3624], ["H", "8f", 0.1623, 0.305, 0.2068], ["H", "8f", 0.1712, 0.1728, 0.5456], ["H", "8f", 0.2045, 0.4563, 0.9566], ["H", "8f", 0.2158, 0.1944, 0.122]]}}, "values": {"formation_energy_eV_per_atom": -0.503, "energy_above_hull_meV_per_atom": 270, "cohesive_energy_eV_per_atom": 3.84, "band_gap_eV": 6.06, "gap_is_direct": false, "least_direct_gap_eV": 6.11, "density_g_per_cm3": 1.14, "volume_Å3_per_atom": 8.52, "magnetic_order": "none", "covalent_groups_of_non_metals_per_formula_unit": {"BH4": 1, "CH4N2O": 1}, "dimensions_of_bonding": 1, "is_polar": false, "nearest_neighbours_Å": {"N–H": 1.01, "B–H": 1.21, "C–O": 1.26, "Li–O": 1.91}, "neighbours": {"Li1 and Li2": "2 O at 1.91 to 1.92 Å (O–Li–O 90 to 91°) and 4 H at 1.96 to 2.19 Å", "B": "4 H (1 at 1.21, 1 at 1.22 and 2 at 1.23 Å)", "C": "1 O at 1.26 Å and 2 N at 1.34 and 1.35 Å", "O": "1 C at 1.26 Å and 2 Li at 1.91 and 1.92 Å", "N1 and N2": "2 H at 1.01 Å (117 to 118° apart) and 1 C at 1.34 to 1.35 Å", "H1": "1 B at 1.23 Å and 2 Li at 2.04 and 2.19 Å", "H2": "1 N at 1.01 Å, facing 1 N at 2.93 Å (N–H···N 124°, beyond van der Waals contact)", "H3 and H4": "1 B at 1.22 to 1.23 Å and 1 Li at 1.96 to 1.98 Å", "H5": "1 N at 1.01 Å, facing 1 N at 3.09 Å (N–H···N 115°, beyond van der Waals contact)", "H6 and H8": "1 N at 1.01 Å", "H7": "1 B at 1.21 Å"}, "shortest_distances_of_other_pairs_Å": {"Li–B": 2.38, "Li–Li": 2.69}, "lowest_mixture_of_other_formulas": [{"formula": "NH3", "space_group": "P2_13", "share_of_atoms": 0.381, "formation_energy_eV_per_atom": -0.365, "structure_is_from": "the Materials Project"}, {"formula": "CH4", "space_group": "I-43m", "share_of_atoms": 0.357, "formation_energy_eV_per_atom": -0.258, "structure_is_from": "the Materials Project"}, {"formula": "Li3BO3", "space_group": "P2_1/c", "share_of_atoms": 0.167, "formation_energy_eV_per_atom": -2.444, "structure_is_from": "the Materials Project"}, {"formula": "BN", "space_group": "P6_3/mmc", "share_of_atoms": 0.095, "formation_energy_eV_per_atom": -1.409, "structure_is_from": "the Materials Project"}], "energy_above_that_mixture_meV_per_atom": 270}, "notes_on_the_results": {"notes": ["The strongest bonds, judged by their lengths, form chains, and the shortest contact between those is H–H at 2.13 Å. Between atoms other than H it is C–N at 3.24 Å.", "The formation energy is relative to bcc Li, α-rhombohedral B, graphite, O₂ molecules, N₂ molecules and H₂ molecules.", "No moments survive from a start with parallel spins.", "The band gap is indirect, from a point near k = (0, 0.59, 0) to a point near k = (0.63, 0, −0.47). The least direct gap lies at a point near k = (0.63, 0, −0.47). Here k is in the reciprocal axes of the conventional cell."]}, "run_times": {"relaxation_and_ground_state": ["The learned potential PET-MAD, first guess at the structure, which DFT may not use (56 atoms): 18 s on 4 vCPUs (AMD EPYC).", "r²SCAN+rVV10 single point (56 atoms, 25 k-points, spin-polarised): 9 s on 16 vCPUs (AMD EPYC).", "r²SCAN+rVV10 relaxation, 2 runs (56 atoms): 14 s (100 k-points, 2 steps) and 24 s (25 k-points, 11 steps) on 16 vCPUs (AMD EPYC).", "r²SCAN+rVV10 single point with band energies, 3 runs (56 atoms, 24 k-points): from 6 s (bands at 10 k-points) to 16 s (bands at 65 k-points) on 16 vCPUs (AMD EPYC), summing to 35 s.", "Together these used 23 vCPU-minutes."]}}